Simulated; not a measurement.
{"formula": "YInBr4", "space_group": "C2/m", "property": "spin–orbit splittings at the band edges", "method": {"name": "r²SCAN with spin–orbit coupling", "program": "dft", "known_error": "In our tests on 11 semiconductors with no atom heavier than tellurium, r²SCAN's split-off energies were typically 5% under the measured ones (in Carrier and Wei, arXiv:cond-mat/0403409), while its gaps are usually too narrow, and its spin splittings have had only one test against measurement (Sakano et al., arXiv:1205.3005)."}, "notes": ["The bands, and so the gap, were made self-consistent with spin–orbit coupling, with no atom moved.", "The crystal has an inversion, which with time reversal keeps every level twofold, so no band's spins are split.", "Coordinates of k are in the reciprocal axes of the conventional cell.", "The remaining notes are on the crystal's structure and ground state.", "The gap of a halide in r²SCAN+rVV10 is typically 25 to 35% too narrow, by our tests."], "values": {"r²SCAN_gap_without_the_coupling_eV": 2.37, "r²SCAN_gap_with_the_coupling_eV": 2.35, "valence_top_at": "zone-boundary point k = (0, 0, 0.5)", "conduction_bottom_at": "zone-boundary point k = (1, 0, −0.5)", "valence_spin_splitting_meV": 0, "valence_spin_splitting_coefficient_α_eV_Å": 0, "conduction_spin_splitting_meV": 0, "conduction_spin_splitting_coefficient_α_eV_Å": 0}, "structure": {"cell": {"a": 12.427, "b": 4.182, "c": 8.255, "beta": 104.98}, "sites": [["Y", "2a", 0, 0, 0], ["In", "2d", 0, 0.5, 0.5], ["Br", "4i", 0.1359, 0, 0.3209], ["Br", "4i", 0.3747, 0, 0.0943]], "relaxed_in": "r²SCAN+rVV10", "starting_structure": "a calculated one from the Alexandria database"}, "ground_state": {"method": "r²SCAN+rVV10", "program": "dft", "energy_above_hull_meV_per_atom": 53, "magnetic_order": "none"}, "notes_on_the_results": {"notes": ["Without the coupling, neither edge is a threefold level that lies clear of the other bands, so no split-off energy is given."]}, "run_times": {"this_property": ["r²SCAN single point, 2 runs (6 atoms): 11 s (200 k-points) and 12 s (60 k-points) on 4 vCPUs (Intel Xeon).", "r²SCAN single point with band energies, 2 runs (6 atoms, 60 k-points): 11 s (bands at 26 k-points) and 15 s (bands at 87 k-points) on 4 vCPUs (Intel Xeon).", "r²SCAN+SOC single point with band energies (6 atoms, 60 k-points, with a search for the band edges over many further k-points): 6 s on 16 vCPUs (AMD EPYC).", "Together these used 4.9 vCPU-minutes."]}}